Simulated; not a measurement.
{"formula": "Ni2Ge", "space_group": "P2_1/m", "property": "electric field gradients and quadrupole couplings", "method": {"name": "r²SCAN", "program": "our DFT code", "known_error": "In our tests on 74 crystals, 83 quadrupole couplings of various elements lay typically 10% from the measured ones, and within 25% four times in five, though small ones can be far off."}, "notes": ["The gradients are for atoms at rest. Vzz is the tensor's principal value of largest size. A coupling is the size of eQVzz/h, for the isotope's tabulated quadrupole moment Q (Stone, IAEA, INDC(NDS)-0833, 2021). A site's number counts its element's sites in the structure's order."], "caution": "Some of these results are doubtful; see the notes after them.", "structure": {"cell": {"a": 3.558, "b": 3.453, "c": 5.884, "beta": 96.21}, "sites": [["Ni", "2e", 0.1812, 0.25, 0.1549], ["Ni", "2e", 0.7486, 0.25, 0.5035], ["Ge", "2e", 0.2978, 0.25, 0.7739]], "relaxed_in": "r²SCAN", "starting_structure": "a calculated one from the Alexandria database"}, "values": {"sites": {"Ni1": {"Vzz_1e21_V_per_m2": -3.95, "asymmetry": 0.14, "isotope": "61Ni", "quadrupole_coupling_size_MHz": 15.5, "highest_NQR_line_MHz": 7.77}, "Ni2": {"Vzz_1e21_V_per_m2": 1.84, "asymmetry": 0.33, "isotope": "61Ni", "quadrupole_coupling_size_MHz": 7.2, "highest_NQR_line_MHz": 3.67}, "Ge": {"Vzz_1e21_V_per_m2": -6.19, "asymmetry": 0.12, "Vzz_axis": "towards a neighbouring Ni", "isotope": "73Ge", "quadrupole_coupling_size_MHz": 29.4, "highest_NQR_line_MHz": 4.89}}}, "ground_state": {"method": "r²SCAN", "program": "our DFT code", "energy_above_hull_meV_per_atom": 24, "magnetic_order": "none"}, "notes_on_the_results": {"notes": ["By Löwdin's projections, Ge's p orbital along the axis of Vzz holds 1.12 electrons, and the two across it 1.01 each on average. These counts move charge from anions to cations, so they compare only between sites with like neighbours, and to about 0.03 electron. In our tests an imbalance of under 0.2 electron followed the gradient poorly.", "The gradient at Ni1 and Ni2 is less sure than the known error says. In our repeats of gradients over 0.3 × 10²¹ V/m² that passed our other checks, our DFT code's and VASP's sizes differed by over a quarter at 17 of 48 sites of Ni and 12 of 44 of Ir, against 4% of all others.", "At Ni1 and Ni2, a coarser mesh of k-points may change the gradient by up to a quarter, or by 0.04 × 10²¹ V/m² where it is small.", "The remaining notes are on the crystal's structure and ground state.", "Another structure of this formula, one from the Materials Project in space group Pnma, lies 22 meV per atom below the crystal."]}, "run_times": {"this_property": ["Our DFT code, r²SCAN single point with electric field gradients, 2 runs (6 atoms): 20 s (2,496 k-points) and 38 s (5,544 k-points) on 16 vCPUs (AMD EPYC).", "Our DFT code, r²SCAN single point (6 atoms, 1,176 k-points): 47 s on 4 vCPUs (AMD EPYC).", "Together these used 19 vCPU-minutes."]}}